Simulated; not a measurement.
{"material": "amorphous SiO₂/largely crystalline HfO₂ with an oxide layer of 50% Na and 50% Ti", "family": "dipole layers between amorphous silica and largely crystalline hafnia", "design": {"dopant": "Ti", "codopant": "Na", "share": 50}, "added_cations_1e14_per_cm2": {"Na": 3.63, "Ti": 3.63}, "method": "Learned potentials made this structure. NEP89 quenched the two films, and PET-MAD relaxed them, and then, with every mass set to 25 u, melted the middle of the stack at 5000 K, held it at 3200 K for 4.5 ps, cooled it to 1400 K in 9 ps and then to 100 K, and relaxed it. r²SCAN at 500 eV (PAW, Γ point, dipole correction) then relaxed it for up to 12 steps, towards 0.12 eV/Å. Atoms tagged 0 stayed where the potentials put them, and those tagged 2 moved as one body. The undoped stacks' and crystalline oxides' values were calculated beforehand in the DFT code, with the same PAW files. A threshold shift is the vacuum step of a blank, which is the same stack with a layer of HfO₂, less this stack's.", "check_against_measurements": "This method missed its check: for six elements, differences between mean shifts were 0.32 V off, where 0.25 was allowed and predicting no change gives 0.44. That supports a large change's direction, and not its size. The other quantities are unchecked. No measured shift was compared for Na. Measured with Ti alone, in other stacks: about +0.25 V for 1 nm of its oxide (Maeng et al., Applied Physics Letters 96, 082905, 2010).", "limits": "There is no silicon channel, gate metal or fixed charge, and the layer was put at the interface by hand. The potentials have no explicit long-range electrostatics. PET-MAD's energies favour large dipoles more than r²SCAN's do, so it probably exaggerates differences between layers. The slab's free faces can set its gap. The melt's height is fixed by an assumed volume for each oxide, which the added thickness mostly repeats.", "note": "This is one small glass. Its step scatters from glass to glass by 0.6 to 1.2 V, depending on the layer, so only the mean of many is a prediction. A state's shares are as the DFT code divides it among the atoms, and another division would give other shares.", "zero_of_the_shifts": "The blank only adds HfO₂ to HfO₂, which should shift nothing, yet its vacuum step lies 0.26 ± 0.05 V from that of the stack with no layer, for an unknown cause. So the zero of these shifts is unsure by about that much, and those from the blank were mostly more negative than the measured ones.", "threshold_shift_of_all_cells_V": {"mean": -0.97, "standard_error": 0.075, "cells": 127, "mean_from_the_stack_with_no_layer": -0.704}, "r2SCAN": {"vacuum_step_hafnia_less_silica_eV": -0.13, "slab_gap_eV": 3.121, "highest_filled_state_shares": {"Si": 0.06, "O": 0.93, "Hf": 0.0, "Na": 0.01, "Ti": 0.0}, "lowest_empty_state_shares": {"Si": 0.0, "O": 0.21, "Hf": 0.04, "Na": 0.01, "Ti": 0.74}, "threshold_shift_V": -1.266, "largest_force_left_eV_per_angstrom": 0.107, "dopants": {"Na": {"effective_coordination_number": 3.74, "oxygen_bond_angstrom": 2.358, "share_of_its_oxygens_on_Si": 0.67, "share_of_its_oxygens_on_Hf": 0.4}, "Ti": {"effective_coordination_number": 4.94, "oxygen_bond_angstrom": 1.911, "share_of_its_oxygens_on_Si": 0.11, "share_of_its_oxygens_on_Hf": 0.89}}, "Si_O_Si_bridges": 45, "oxygens_on_one_Si": 6, "O_O_bonds": 0}, "structure_from_the_learned_potentials": {"cell_angstrom": [10.5, 10.5, 28.0], "elements": "Si O O Si O O O O O O O O O O Si O O O O Si O Si O Si O O O Si O O Si O Si Si O O O O O Si O O Si Si Si Si Si O O O O O O Si Si O O O Si Si Si Si O O O O O O Si Si O O O O Hf O O Hf Hf O O Hf O O O O O Hf Hf O O Hf Hf O O Hf O O O O O Hf O O O Hf Hf Hf O O Hf O O O Hf O O O O O O O O Hf O Hf Hf Hf Hf O O O O O O O O Hf Hf Hf Hf O O O Na O Na O O Ti O O Ti Na O O Na O O Ti O Ti", "tags": "100111110011010010000000101011011001100100010100000110010011110011111001221221222221111112221121211121212221121212221122112211212111221212221111111111111111111111", "positions_angstrom": [[5.315, 4.995, 9.639], [6.033, 1.217, 6.067], [3.886, 8.082, 8.383], [2.852, 3.233, 10.608], [0.493, 5.214, 12.392], [10.386, 7.892, 11.64], [10.325, 0.625, 9.591], [6.653, 4.147, 10.102], [4.447, 2.524, 7.794], [1.002, 2.716, 5.031], [3.242, 2.948, 12.164], [7.571, 1.709, 10.747], [8.086, 0.843, 7.753], [1.365, 7.876, 9.443], [3.244, 1.565, 8.324], [6.092, 9.52, 7.6], [2.884, 1.797, 9.85], [9.304, 9.105, 7.802], [6.905, 5.936, 5.796], [1.547, 9.244, 5.634], [5.449, 5.414, 8.046], [9.769, 4.477, 8.263], [0.288, 3.91, 7.163], [2.596, 6.413, 5.757], [7.018, 9.78, 12.107], [10.462, 9.365, 5.355], [8.158, 9.802, 9.892], [6.982, 0.121, 6.77], [0.804, 8.046, 17.406], [3.956, 4.156, 9.903], [2.14, 1.703, 5.645], [9.132, 3.739, 11.302], [4.152, 6.77, 11.904], [4.805, 9.402, 8.57], [7.857, 9.764, 5.701], [8.816, 3.258, 8.824], [2.687, 7.421, 11.586], [8.753, 5.523, 7.573], [1.642, 5.239, 5.159], [2.157, 2.245, 13.152], [5.622, 3.816, 5.895], [9.032, 7.354, 5.738], [8.516, 5.862, 6.009], [8.0, 0.211, 11.239], [4.952, 2.414, 6.243], [0.38, 0.472, 11.208], [9.152, 8.893, 6.167], [4.192, 6.049, 5.738], [2.104, 0.169, 5.093], [2.278, 7.878, 5.052], [9.487, 4.816, 5.148], [4.755, 0.264, 12.587], [1.519, 9.831, 11.232], [5.515, 5.344, 6.41], [2.284, 7.912, 8.135], [5.197, 9.522, 10.163], [2.138, 6.531, 7.312], [2.01, 1.713, 7.281], [9.072, 10.452, 8.726], [1.321, 8.172, 11.074], [0.084, 4.566, 11.053], [8.006, 3.222, 10.249], [3.814, 0.082, 8.161], [1.738, 9.137, 7.238], [10.235, 5.331, 9.582], [9.446, 0.208, 11.996], [5.071, 6.29, 10.608], [4.974, 10.336, 15.452], [5.412, 9.537, 11.79], [0.465, 4.179, 5.573], [3.65, 2.209, 5.296], [4.982, 8.102, 12.459], [7.257, 10.092, 22.903], [2.009, 3.081, 22.92], [7.507, 8.25, 18.822], [2.009, 10.086, 22.908], [4.453, 6.578, 22.969], [2.242, 8.34, 18.773], [5.882, 3.081, 21.429], [9.697, 3.085, 22.966], [7.257, 3.088, 22.896], [0.636, 10.086, 21.437], [9.698, 6.588, 22.96], [0.692, 4.948, 17.391], [8.897, 7.979, 17.292], [8.646, 9.939, 18.918], [9.085, 10.175, 15.526], [4.892, 3.093, 17.538], [7.451, 4.866, 18.828], [2.009, 6.588, 22.919], [4.453, 3.076, 22.964], [0.639, 3.087, 21.446], [2.18, 4.728, 18.75], [8.676, 3.184, 18.93], [10.022, 4.836, 21.151], [4.863, 10.001, 17.56], [2.045, 8.334, 20.957], [0.869, 10.158, 19.129], [6.139, 10.161, 19.213], [2.802, 1.061, 14.068], [7.294, 8.335, 20.952], [3.677, 4.625, 14.789], [10.02, 8.337, 21.145], [0.873, 6.531, 19.363], [2.048, 4.838, 20.964], [8.552, 8.336, 22.534], [3.301, 1.328, 22.542], [7.704, 1.308, 18.899], [6.106, 8.303, 17.332], [7.295, 4.844, 20.948], [2.175, 1.393, 18.862], [4.452, 10.078, 22.967], [8.699, 6.558, 19.311], [9.698, 10.086, 22.96], [8.548, 1.336, 22.531], [7.292, 1.337, 20.945], [4.735, 2.965, 15.13], [6.13, 6.577, 19.264], [10.021, 1.339, 21.147], [4.765, 1.329, 21.145], [3.338, 6.474, 18.79], [6.859, 1.45, 14.174], [4.771, 4.832, 21.154], [3.301, 8.328, 22.542], [6.154, 3.023, 19.244], [4.837, 6.636, 17.425], [8.549, 4.836, 22.534], [10.051, 9.744, 17.326], [5.883, 10.082, 21.434], [0.865, 3.087, 19.356], [6.58, 1.454, 17.142], [1.24, 2.366, 17.105], [2.045, 1.341, 20.957], [4.769, 8.33, 21.151], [3.624, 1.326, 17.136], [7.258, 6.587, 22.913], [5.993, 4.82, 17.363], [0.639, 6.587, 21.442], [5.888, 6.582, 21.439], [3.304, 4.829, 22.547], [8.156, 1.384, 15.702], [3.466, 3.052, 19.032], [1.316, 10.443, 16.266], [9.311, 3.016, 15.728], [9.288, 7.435, 9.691], [1.34, 3.703, 10.409], [9.286, 8.818, 13.458], [1.896, 3.327, 14.379], [3.406, 4.448, 16.934], [5.09, 1.119, 14.239], [8.853, 5.074, 17.33], [3.392, 10.143, 19.008], [10.02, 6.529, 17.969], [3.857, 8.429, 14.717], [4.401, 6.333, 15.501], [3.62, 8.424, 17.205], [10.243, 4.399, 14.222], [0.963, 1.68, 12.17], [9.306, 1.319, 17.546], [9.963, 3.363, 17.483], [3.985, 5.6, 13.0], [2.164, 1.396, 15.88]]}, "structure_after_r2SCAN": {"cell_angstrom": [10.5, 10.5, 28.0], "elements": "Si O O Si O O O O O O O O O O Si O O O O Si O Si O Si O O O Si O O Si O Si Si O O O O O Si O O Si Si Si Si Si O O O O O O Si Si O O O Si Si Si Si O O O O O O Si Si O O O O Hf O O Hf Hf O O Hf O O O O O Hf Hf O O Hf Hf O O Hf O O O O O Hf O O O Hf Hf Hf O O Hf O O O Hf O O O O O O O O Hf O Hf Hf Hf Hf O O O O O O O O Hf Hf Hf Hf O O O Na O Na O O Ti O O Ti Na O O Na O O Ti O Ti", "tags": "100111110011010010000000101011011001100100010100000110010011110011111001221221222221111112221121211121212221121212221122112211212111221212221111111111111111111111", "positions_angstrom": [[5.374, 5.039, 9.636], [6.033, 1.217, 6.067], [3.886, 8.082, 8.383], [2.898, 3.297, 10.593], [0.433, 5.346, 12.402], [10.36, 7.946, 11.589], [10.288, 0.63, 9.505], [6.74, 4.262, 10.116], [4.447, 2.524, 7.794], [1.002, 2.716, 5.031], [3.201, 2.926, 12.157], [7.548, 1.764, 10.711], [8.086, 0.843, 7.753], [1.353, 7.867, 9.428], [3.244, 1.565, 8.324], [6.092, 9.52, 7.6], [2.844, 1.866, 9.823], [9.304, 9.105, 7.802], [6.905, 5.936, 5.796], [1.547, 9.244, 5.634], [5.449, 5.414, 8.046], [9.769, 4.477, 8.263], [0.288, 3.91, 7.163], [2.596, 6.413, 5.757], [6.942, 9.857, 12.097], [10.462, 9.365, 5.355], [8.113, 9.822, 9.886], [6.982, 0.121, 6.77], [0.291, 8.006, 16.981], [4.08, 4.131, 9.933], [2.14, 1.703, 5.645], [9.19, 3.752, 11.289], [4.144, 6.81, 11.786], [4.805, 9.402, 8.57], [7.857, 9.764, 5.701], [8.83, 3.255, 8.816], [2.693, 7.547, 11.57], [8.753, 5.523, 7.573], [1.642, 5.239, 5.159], [1.96, 2.231, 12.958], [5.622, 3.816, 5.895], [9.032, 7.354, 5.738], [8.516, 5.862, 6.009], [7.936, 0.259, 11.216], [4.952, 2.414, 6.243], [0.3, 0.478, 11.096], [9.152, 8.893, 6.167], [4.192, 6.049, 5.738], [2.104, 0.169, 5.093], [2.278, 7.878, 5.052], [9.487, 4.816, 5.148], [4.529, 0.233, 12.356], [1.475, 9.882, 11.156], [5.515, 5.344, 6.41], [2.284, 7.912, 8.135], [5.246, 9.479, 10.12], [2.138, 6.531, 7.312], [2.01, 1.713, 7.281], [9.033, 10.438, 8.713], [1.301, 8.226, 11.04], [0.101, 4.65, 11.061], [8.041, 3.267, 10.254], [3.814, 0.082, 8.161], [1.738, 9.137, 7.238], [10.214, 5.354, 9.569], [9.397, 0.227, 11.935], [5.075, 6.394, 10.484], [4.672, 10.318, 15.137], [5.367, 9.53, 11.742], [0.465, 4.179, 5.573], [3.65, 2.209, 5.296], [5.006, 8.082, 12.412], [6.693, 10.056, 22.482], [1.445, 3.045, 22.499], [6.981, 8.211, 18.41], [1.446, 10.049, 22.487], [3.889, 6.542, 22.548], [1.71, 8.308, 18.364], [5.318, 3.045, 21.007], [9.133, 3.049, 22.545], [6.693, 3.052, 22.475], [0.073, 10.05, 21.015], [9.134, 6.552, 22.539], [0.224, 4.93, 16.928], [8.38, 7.946, 16.879], [8.109, 9.901, 18.505], [8.649, 10.183, 15.168], [4.423, 3.064, 17.161], [6.944, 4.838, 18.426], [1.445, 6.552, 22.497], [3.889, 3.04, 22.543], [0.075, 3.051, 21.024], [1.668, 4.698, 18.331], [8.157, 3.162, 18.563], [9.458, 4.8, 20.73], [4.356, 9.931, 17.185], [1.482, 8.297, 20.535], [0.335, 10.115, 18.726], [5.612, 10.138, 18.797], [2.498, 0.971, 13.807], [6.73, 8.299, 20.53], [3.342, 4.61, 14.437], [9.456, 8.301, 20.724], [0.321, 6.487, 18.937], [1.484, 4.802, 20.542], [7.988, 8.3, 22.112], [2.737, 1.292, 22.12], [7.209, 1.289, 18.507], [5.586, 8.241, 16.933], [6.731, 4.807, 20.526], [1.685, 1.345, 18.481], [3.888, 10.042, 22.546], [8.16, 6.533, 18.897], [9.134, 10.05, 22.538], [7.984, 1.3, 22.109], [6.728, 1.3, 20.524], [4.376, 2.958, 14.873], [5.586, 6.537, 18.856], [9.457, 1.303, 20.725], [4.202, 1.293, 20.724], [2.79, 6.453, 18.42], [6.504, 1.541, 13.819], [4.207, 4.796, 20.732], [2.737, 8.292, 22.121], [5.631, 2.996, 18.848], [4.303, 6.582, 17.065], [7.985, 4.8, 22.112], [9.544, 9.71, 16.964], [5.319, 10.046, 21.013], [0.303, 3.079, 18.92], [6.166, 1.52, 16.744], [0.798, 2.336, 16.739], [1.481, 1.304, 20.536], [4.205, 8.294, 20.73], [3.181, 1.268, 16.77], [6.695, 6.551, 22.491], [5.52, 4.794, 16.953], [0.076, 6.55, 21.02], [5.324, 6.546, 21.018], [2.74, 4.793, 22.126], [7.768, 1.416, 15.352], [2.929, 3.017, 18.63], [0.86, 10.391, 15.923], [8.951, 2.993, 15.371], [9.266, 7.45, 9.678], [1.444, 3.918, 10.426], [9.174, 8.796, 13.358], [1.583, 3.271, 14.154], [2.972, 4.483, 16.572], [4.765, 1.152, 13.984], [8.373, 5.023, 16.95], [2.857, 10.1, 18.622], [9.496, 6.496, 17.552], [3.464, 8.472, 14.387], [3.919, 6.362, 15.118], [3.102, 8.383, 16.814], [10.098, 4.559, 14.269], [0.835, 1.793, 11.882], [8.869, 1.305, 17.213], [9.505, 3.321, 17.168], [3.906, 5.508, 12.676], [1.72, 1.341, 15.559]]}, "run_times": ["melt and quench of 2 cells with the learned potential PET-MAD, 64 runs (162 atoms): 1,758 to 5,861 s each on 4 vCPUs (AMD EPYC, Intel Xeon).", "r²SCAN relaxation, 127 runs (162 atoms): 90 to 885 s each on 16 vCPUs (AMD EPYC, Intel Xeon).", "HSE06 single point, 4 runs (162 atoms): 445 to 780 s each on 16 vCPUs (AMD EPYC, Intel Xeon)."]}